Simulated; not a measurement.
{"formula": "LiPdAu2O4", "space_group": "C2/m", "property": "plasma frequency and Fermi velocity", "method": {"name": "r²SCAN", "program": "The DFT code and BoltzTraP2 26.3.1", "known_error": "In our tests on 28 metals, its plasma frequencies missed the measured ones by 13% in the median and were mostly too high, most of all in the magnets Fe and FeSn, at 1.7 and 2.6 times the measured."}, "notes": ["BoltzTraP2 interpolated the bands from 4789 irreducible k-points. The sums over the Fermi surface are at 300 K, without spin–orbit coupling. The plasma frequency is Drude's, unscreened. All electrons are taken to have one mean free path λ, which isn't calculated. Correlations that make electrons heavier are left out."], "values": {"plasma_frequency_eV": 3.26, "rms_fermi_velocity_1e5_m_per_s": 3.4, "resistivity_times_mean_free_path_1e-16_ohm_m2": 19.1, "lowest_plasma_frequency_eV": 1.34, "highest_plasma_frequency_eV": 4.06, "resistivity_times_mean_free_path_along_best_axis_1e-16_ohm_m2": 13.0, "resistivity_times_mean_free_path_along_worst_axis_1e-16_ohm_m2": 59.7}, "structure": {"cell": {"a": 12.186, "b": 3.048, "c": 5.128, "beta": 97.7}, "sites": [["Li", "2a", 0, 0, 0], ["Pd", "2d", 0, 0.5, 0.5], ["Au", "4i", 0.2513, 0, 0.7367], ["O", "4i", 0.0843, 0, 0.6896], ["O", "4i", 0.4134, 0, 0.8046]], "relaxed_in": "r²SCAN", "starting_structure": "a calculated one, made by putting other elements into a structure from the Materials Project or the Crystallography Open Database and relaxing it with the learned potential PET-OMat"}, "ground_state": {"method": "r²SCAN", "program": "dft", "energy_above_hull_meV_per_atom": 25, "magnetic_order": "none"}, "notes_on_the_results": {"notes": ["The plasma frequency is 4.06 eV along c, 3.69 along b and 1.34 normal to the bc plane, with a root mean square of 3.26. On their own k-mesh, these sums have 0.42 states per eV and atom at the Fermi level.", "The resistivity times λ is 13.0 × 10⁻¹⁶ Ω m² along c, 15.7 along b and 59.7 normal to the bc plane, with a harmonic mean of 19.1."]}, "run_times": {"this_property": ["r²SCAN single point with band energies, 9 runs (8 atoms, 560 k-points): from 5 s (bands at 205 k-points) to 21 s (bands at 614 k-points) on 16 vCPUs, summing to 98 s.", "BoltzTraP2, band interpolation and Boltzmann transport, 3 runs (8 atoms, 3 bands): from 5 s (205 irreducible k-points) to 11 s (1,574 irreducible k-points) on 4 vCPUs (Intel Xeon), summing to 22 s.", "BoltzTraP2, band interpolation and Boltzmann transport (8 atoms, 3 bands, 4,789 irreducible k-points): 51 s on 32 vCPUs (Intel Xeon).", "Together these used 55 vCPU-minutes."]}}